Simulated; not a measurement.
{"formula": "TlSbP2S6", "space_group": "P2_1", "property": "Bader charges", "method": {"name": "r²SCAN+rVV10, with Bader's analysis of the density", "program": "our DFT code", "known_error": "In our tests on over 100 crystals, our DFT code's and VASP's mean charges of an element differed by 0.01 e in the median, and by about 0.3 e at most, in perchlorates, where our DFT code's match a calculation with all the electrons."}, "notes": ["Sites are numbered by element in the order of the structure's list, and are given only where an element's atoms differ by 0.05 e or more.", "A Bader charge is not an oxidation state: in a salt it's usually smaller, and in an alloy it also counts how the atoms share the space.", "Our own script averages the atoms' charges, and gives any maximum of the density on a bond between two like atoms of a non-metal or metalloid to those atoms.", "The values leave out spin–orbit coupling.", "The remaining notes are on the crystal's structure and ground state.", "The gap in r²SCAN+rVV10 is typically 20 to 30% too narrow, by our tests."], "structure": {"cell": {"a": 6.592, "b": 7.667, "c": 9.597, "beta": 91.13}, "sites": [["Tl", "2a", 0.1898, 0, 0.006], ["Sb", "2a", 0.3159, 0.7119, 0.4834], ["P", "2a", 0.1939, 0.2917, 0.3259], ["P", "2a", 0.3002, 0.5106, 0.1916], ["S", "2a", 0.0707, 0.7062, 0.7529], ["S", "2a", 0.0897, 0.6964, 0.2291], ["S", "2a", 0.1683, 0.4069, 0.5206], ["S", "2a", 0.3309, 0.4247, 0.0003], ["S", "2a", 0.4123, 0.1014, 0.3245], ["S", "2a", 0.441, 0.0863, 0.6991]], "relaxed_in": "r²SCAN+rVV10", "starting_structure": "a calculated one from the Materials Project"}, "values": {"mean_charges_e": {"Tl": 0.68, "Sb": 1.32, "P": 1.37, "S": -0.79}, "charges_of_unlike_sites_e": {"P1": 1.24, "P2": 1.49, "S1": -0.82, "S2": -0.81, "S3": -0.7, "S4": -0.92, "S5": -0.76, "S6": -0.73}, "mean_basin_volumes_Å3": {"Tl": 29.2, "Sb": 21.7, "P": 10.9, "S": 28.3}}, "ground_state": {"method": "r²SCAN+rVV10", "program": "our DFT code", "energy_above_hull_meV_per_atom": 0, "magnetic_order": "none"}, "run_times": {"this_property": ["Our DFT code, r²SCAN+rVV10 single point with Bader charges (20 atoms, 80 k-points): 22 s on 16 vCPUs (AMD EPYC)."]}}